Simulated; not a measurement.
{"formula": "Y11Sn10", "space_group": "I4/mmm", "property": "surface energy and work function", "of": {"face": "(0 0 1)", "terminations": ["Y4Sn8, with 4 Y at 1.74 Å beneath it as cut", "4 Y, with Sn at 0.23 Å beneath it as cut"]}, "method": {"name": "r²SCAN on a slab", "program": "dft", "known_error": "In our r²SCAN tests, work functions were 0.2 eV too low on average and up to 0.7 (37 faces of 16 crystals), and five elements' mean surface energies within 21% of measurement; compounds' are untested."}, "notes": ["The surface stress is rough: in our test on one face of a metal, it went from 0.8 to 1.9 N/m with the mesh and the thickness.", "The cut breaks 23.7 Y–Sn (3.13 to 3.61 Å), 3.0 Sn–Sn (3.29 Å) and 3.0 Y–Y (3.48 Å) bonds per nm², for the two new faces together.", "The slab's two sides differ, so its energy and stress are their means, and any pair of numbers is in the order of the terminations.", "The slab is bare and stoichiometric. A learned potential (PET-OMat) chose its cut and starting positions, from which r²SCAN relaxed it, with its middle held. A reconstruction may have been missed, and no other thickness was tried.", "The values leave out spin–orbit coupling."], "values": {"mean_surface_energy_J_per_m2": 0.97, "work_function_eV": [4.01, 3.08], "mean_tensile_surface_stress_averaged_over_directions_N_per_m": 0.6, "outer_atoms_move_out_from_slab_middle_A": [{"Sn": 0.01, "Y": -0.34}, {"Y": -0.05}]}, "structure": {"cell": {"a": 11.625, "c": 17.149}, "sites": [["Y", "4e", 0, 0, 0.3366], ["Y", "8h", 0.175, 0.175, 0], ["Y", "16n", 0, 0.2517, 0.1891], ["Y", "16n", 0, 0.3296, 0.3986], ["Sn", "4d", 0, 0.5, 0.25], ["Sn", "4e", 0, 0, 0.1148], ["Sn", "8h", 0.3721, 0.3721, 0], ["Sn", "8i", 0.3554, 0, 0], ["Sn", "16m", 0.2062, 0.2062, 0.3231]], "relaxed_in": "r²SCAN", "starting_structure": "a calculated one from the Materials Project", "slab": {"atoms": 84, "thickness_A": 17.1, "surface_cell": {"a": 11.62, "b": 11.62, "gamma": 90.0}}}, "ground_state": {"method": "r²SCAN", "program": "dft", "energy_above_hull_meV_per_atom": 5, "magnetic_order": "none"}, "notes_on_the_results": {"notes": ["Another cut of this face gives 1.05 J/m², as the mean of its two sides.", "Another cut of this face gives 1.06 J/m²."]}, "run_times": {"this_property": ["The learned potential PET-OMat, first guess at the structure, which DFT may not use (42 atoms): 8 s on 4 vCPUs (AMD EPYC).", "The learned potential PET-OMat, screening and relaxations of candidate slabs, 4 runs: from 46 s (at most 112 atoms, 1 face) to 4.7 min (at most 160 atoms, 6 faces) on 16 vCPUs, summing to 9.6 min.", "r²SCAN relaxation in a fixed cell, 6 runs (84 atoms, 16 k-points, cell with vacuum): from 2.1 min (6 steps) to 4.5 min (9 steps) on 16 vCPUs (AMD EPYC), summing to 21 min.", "r²SCAN single point, 9 runs: from 96 s to 3.6 min (both of those: 84 atoms, 25 k-points, cell with vacuum) on 16 vCPUs, summing to 22 min.", "Together these used 14 vCPU-hours.", "These runs were for 6 cuts of its faces together."]}}